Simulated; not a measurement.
{"material": "LaIr₂ on CdSe(000-1)", "family": "metallic compounds on III–V and II–VI semiconductors", "design": {"semiconductor": "CdSe", "face": "(000-1)", "contact": "LaIr2"}, "name": "LaIr₂ on CdSe(000-1)", "semiconductor": "CdSe", "semiconductor_face": "(000-1)", "contact": "LaIr2", "contact_structure": "relaxed from COD 2310884", "contact_space_group": "Fd-3m", "spin": "none, so any magnetic order is left out", "terminating_element": null, "segregated_element": null, "method": "Periodic cells of alternating semiconductor and contact, each with two interfaces and its own orientation of the contact, which takes the strain. The learned potential PET-MAD chose each cell's endings and arrangement. Our DFT code then relaxed all but the semiconductor's middle in r²SCAN (PAW, 480 eV). A barrier joins r²SCAN's Fermi level to the bulk's HSE06 band edges through the electrostatic potential in that middle, with spin–orbit coupling in the valence edge. It is the named face's, and the interface energy is the mean of that face's and the opposite one's. The interface energy is against the bulk semiconductor and the strained contact, whose strain energy is the learned potential's, at the chemical potentials given, which are in the middle of any range that is left free, and against the pure element for any added atoms. That with no reservoir has each cell at the potentials that favour it least, of those that the two crystals allow. A relaxation has settled once its forces are under 0.12 eV/Å and the next step promises under 0.03 eV, or once they are under 0.35 eV/Å and two steps have gained under 0.03 eV.", "check_against_measurements": {"summary": "This method failed its comparison with measurements on such contacts. Against 47 published barriers of cleanly laid contacts on III–V crystals, nearly all pure metals and two on an antimony-covered face, it was 0.30 eV off (root mean square), and 0.19 eV too low on average. The difference between two contacts on one crystal was 0.22 eV off, which is worse than the 0.17 eV of predicting none, though the difference between two semiconductors under one metal did beat that. These compounds, the ordered alloys and interface energies are unchecked. So these values are this method's, and aren't known to be a real contact's.", "properties": {}}, "notes": ["on this polar face the barrier is rough, as the potential's slope in the semiconductor's middle is followed in a straight line to the face", "every interface is clean and at 0 K; the search lets the outer 3 to 4 Å of each crystal mix, which for a reactive metal can take up most or all of the contact, as that may be only 11 Å thick", "the search is short and can miss the lowest arrangement, and the barriers have no image lowering or band bending", "the k-mesh is shifted to leave out the zone's centre, so states at a band's very edge aren't sampled; a negative barrier means that the Fermi level lies in the band, and its size is rough", "VASP supplied the band edges' small steps from the k-mesh to the true extrema, and the spin–orbit shift", "the search could add or remove outer atoms, so the element that meets the contact needn't be the one that usually ends this face", "the comparison with measurements above has no II–VI crystal; in a separate one, electron barriers on ZnS, ZnTe and CdTe were nearly 0.4 eV too low"], "caution": "Some of these results are doubtful; see the notes after them.", "electron_barrier_eV": -0.14, "hole_barrier_eV": 1.55, "hse06_band_gap_eV": 1.41, "interface_energy_J_per_m2": -0.33, "interface_energy_with_no_reservoir_J_per_m2": 0.71, "values_are": "means over the cells", "cells_without_a_result": 0, "barrier_standard_error_eV": 0.22, "barrier_standard_error_is": "from these cells' scatter", "chemical_potentials_against_the_elements_eV": {"Cd": -0.76, "Se": -0.76, "La": -1.18, "Ir": -0.59}, "cells": [{"contact_face": "(111)", "contact_strains_percent": [5.6, 5.6], "area_angstrom2": 114.5, "formula": "Cd49Ir50La33Se56", "electron_barrier_eV": -0.36, "hole_barrier_eV": 1.78, "interface_energy_J_per_m2": -0.53, "rough_electron_barrier_at_the_opposite_face_eV": -0.11, "k_mesh": [4, 4, 1], "largest_force_eV_per_angstrom": 0.098, "relaxation_settled": true, "thickest_mixed_layer_angstrom": 2.5, "contact_atoms": 83, "contact_atoms_over_3.6_angstrom_from_the_semiconductors": 60, "structure_from_the_learned_potential": {"lattice_angstrom": [[8.692, 7.528, 0.0], [-10.865, 3.764, 0.0], [-0.005, 3.448, 42.312]], "species": ["Ir", "Ir", "Ir", "Ir", "Ir", "Ir", "Ir", "Ir", "Ir", "Ir", "Ir", "Ir", "La", "La", "La", "Ir", "Ir", "Ir", "La", "La", "La", "La", "La", "Se", "Se", "Se", "Se", "Se", "Se", "Se", "Cd", "Cd", "Cd", "Cd", "Cd", "Cd", "Cd", "Se", "Se", "Se", "Se", "Se", "Se", "Se", "Cd", "Cd", "Cd", "Cd", "Cd", "Cd", "Cd", "Se", "Se", "Se", "Se", "Se", "Se", "Se", "Cd", "Cd", "Cd", "Cd", "Cd", "Cd", "Cd", "Se", "Se", "Se", "Se", "Se", "Se", "Se", "Cd", "Cd", "Cd", "Cd", "Cd", "Cd", "Cd", "Se", "Se", "Se", "Se", "Se", "Se", "Se", "Cd", "Cd", "Cd", "Cd", "Cd", "Cd", "Cd", "Se", "Se", "Se", "Se", "Se", "Se", "Se", "Cd", "Cd", "Cd", "Cd", "Cd", "Cd", "Cd", "Se", "Se", "Se", "Se", "Se", "Se", "Se", "Cd", "Cd", "Cd", "Cd", "La", "Cd", "La", "Se", "Cd", "Cd", "Se", "Se", "Se", "Se", "Se", "Se", "La", "La", "La", "La", "Ir", "Ir", "Ir", "La", "La", "La", "Ir", "Ir", "Ir", "Ir", "Ir", "Ir", "Ir", "Ir", "Ir", "Ir", "Ir", "Ir", "La", "La", "La", "La", "Ir", "Ir", "Ir", "Ir", "La", "La", "La", "La", "Ir", "Ir", "Ir", "Ir", "Ir", "Ir", "Ir", "Ir", "Ir", "Ir", "Ir", "Ir", "La", "La", "La", "La", "Ir", "Ir", "Ir", "Ir", "La", "La", "La", "La"], "cartesian_positions_angstrom": [[-3.606, 2.826, -16.068], [-7.13, 6.741, -16.06], [-0.105, 9.25, -16.052], [-9.375, 4.693, -16.012], [-4.295, 5.769, -16.026], [2.814, 8.331, -16.027], [-1.543, 4.762, -16.112], [0.576, 6.498, -16.105], [0.995, 3.794, -16.1], [-4.926, 8.512, -15.995], [-2.714, 10.28, -15.977], [5.494, 7.555, -15.986], [-0.968, 1.931, -14.452], [-2.211, 7.415, -14.45], [3.181, 5.726, -14.455], [1.098, 7.977, -14.056], [2.025, 2.61, -14.057], [-3.083, 4.502, -14.059], [-4.849, 2.028, -13.494], [-8.856, 3.205, -13.469], [-5.827, 6.078, -13.48], [6.523, 6.299, -13.36], [0.006, 5.037, -13.092], [-0.262, 7.854, -12.008], [-2.31, 3.404, -12.005], [2.569, 3.839, -12.004], [4.181, 7.184, -11.896], [-0.228, 0.336, -11.886], [-3.968, 7.601, -11.889], [-6.505, 3.77, -11.803], [4.354, 7.475, -9.254], [-2.212, 3.783, -9.308], [0.042, 7.563, -9.313], [-2.222, 11.316, -9.248], [-4.298, 7.562, -9.247], [2.186, 3.718, -9.305], [-6.516, 3.767, -9.15], [-8.72, 5.013, -8.42], [4.351, 4.971, -8.425], [-4.335, 5.051, -8.421], [-2.126, 8.814, -8.425], [-2.22, 1.281, -8.425], [0.004, 5.024, -8.53], [2.197, 8.764, -8.421], [-8.692, 5.018, -5.757], [4.346, 5.018, -5.757], [-4.346, 5.018, -5.757], [-2.173, 8.782, -5.757], [-2.173, 1.255, -5.757], [0.0, 5.018, -5.757], [2.173, 8.782, -5.757], [-6.519, 3.764, -4.877], [-4.346, 7.528, -4.877], [-2.173, 3.764, -4.877], [0.0, 7.528, -4.877], [0.0, 0.0, -4.877], [2.173, 3.764, -4.877], [4.346, 7.528, -4.877], [-6.519, 3.764, -2.212], [-4.346, 7.528, -2.212], [-2.173, 3.764, -2.212], [0.0, 7.528, -2.212], [0.0, 0.0, -2.212], [2.173, 3.764, -2.212], [4.346, 7.528, -2.212], [-8.692, 5.018, -1.332], [4.346, 5.018, -1.332], [-4.346, 5.018, -1.332], [-2.173, 8.782, -1.332], [-2.173, 1.255, -1.332], [0.0, 5.018, -1.332], [2.173, 8.782, -1.332], [-8.692, 5.018, 1.332], [4.346, 5.018, 1.332], [-4.346, 5.018, 1.332], [-2.173, 8.782, 1.332], [-2.173, 1.255, 1.332], [0.0, 5.018, 1.332], [2.173, 8.782, 1.332], [-6.519, 3.764, 2.212], [-4.346, 7.528, 2.212], [-2.173, 3.764, 2.212], [0.0, 7.528, 2.212], [0.0, 0.0, 2.212], [2.173, 3.764, 2.212], [4.346, 7.528, 2.212], [-6.519, 3.764, 4.877], [-4.346, 7.528, 4.877], [-2.173, 3.764, 4.877], [0.0, 7.528, 4.877], [0.0, 0.0, 4.877], [2.173, 3.764, 4.877], [4.346, 7.528, 4.877], [-8.692, 5.018, 5.757], [4.346, 5.018, 5.757], [-4.346, 5.018, 5.757], [-2.173, 8.782, 5.757], [-2.173, 1.255, 5.757], [0.0, 5.018, 5.757], [2.173, 8.782, 5.757], [-8.679, 5.129, 8.359], [4.522, 5.016, 8.37], [-4.252, 4.947, 8.419], [-2.183, 8.624, 8.405], [-2.241, 1.334, 8.333], [-0.09, 4.958, 8.417], [2.219, 8.857, 8.394], [-2.197, 11.258, 8.832], [-6.55, 3.879, 9.24], [-4.354, 7.461, 9.534], [4.344, 7.463, 9.464], [-2.16, 3.646, 9.613], [0.104, 7.532, 9.544], [2.197, 3.918, 9.555], [-6.612, 6.031, 11.208], [-1.992, 11.176, 11.484], [0.44, 2.666, 11.597], [0.26, 9.608, 11.681], [2.136, 6.457, 11.72], [-3.824, 9.153, 11.932], [-2.905, 1.259, 12.041], [2.942, 9.424, 12.137], [-8.541, 4.664, 13.133], [-5.711, 4.354, 13.396], [4.445, 6.399, 13.512], [-3.92, 7.046, 13.58], [1.34, 4.219, 13.639], [-2.926, 3.681, 13.779], [0.385, 7.766, 13.842], [-0.982, 0.728, 14.262], [4.155, 3.559, 15.038], [-1.003, 5.6, 15.26], [-1.259, 9.86, 15.279], [2.807, 8.919, 15.31], [-7.478, 4.244, 15.599], [-2.349, 2.239, 15.724], [-3.385, 7.76, 15.798], [0.818, 2.372, 16.103], [5.87, 6.7, 16.154], [-4.355, 4.703, 16.345], [3.242, 4.712, 17.811], [-7.047, 5.695, 17.778], [-4.959, 7.52, 17.833], [-3.866, 1.866, 17.778], [-1.627, 3.794, 17.774], [-9.217, 3.806, 17.745], [-6.476, 2.934, 17.766], [-2.732, 9.414, 17.818], [-1.125, 0.965, 17.838], [0.657, 5.428, 17.824], [2.881, 7.363, 17.828], [-2.258, 6.544, 17.83], [0.061, 8.413, 18.808], [5.464, 6.553, 19.513], [-4.364, 4.739, 19.606], [1.134, 2.81, 19.465], [-6.544, 7.241, 19.953], [-1.023, 5.335, 19.891], [-2.093, 10.974, 19.91], [3.254, 9.059, 19.88], [-3.159, 7.855, 20.408], [2.152, 5.993, 20.434], [-7.619, 4.003, 20.375], [-2.156, 2.204, 20.379], [4.872, 4.949, 22.184], [-0.514, 6.976, 21.873], [0.514, 1.285, 22.016], [-4.861, 3.124, 22.023], [-5.492, 6.019, 22.19], [-0.015, 4.027, 22.03], [-1.029, 9.638, 21.871], [4.384, 7.869, 22.005], [2.793, 3.139, 22.2], [-2.674, 4.987, 22.031], [7.064, 6.932, 22.03], [1.554, 8.77, 21.873], [-3.344, 7.846, 23.682], [2.227, 5.888, 23.698], [-7.561, 4.152, 23.672], [-2.164, 2.201, 23.71], [1.13, 2.764, 24.184], [-4.304, 4.766, 24.172], [5.372, 6.606, 24.167], [0.032, 8.468, 24.048], [-6.519, 7.212, 25.274], [-1.055, 5.358, 24.528], [-2.158, 10.945, 24.52], [3.237, 9.111, 24.518]]}, "structure_relaxed_in_r2scan": {"lattice_angstrom": [[8.692, 7.528, 0.0], [-10.865, 3.764, 0.0], [0.009, 3.483, 42.281]], "species": ["Ir", "Ir", "Ir", "Ir", "Ir", "Ir", "Ir", "Ir", "Ir", "Ir", "Ir", "Ir", "La", "La", "La", "Ir", "Ir", "Ir", "La", "La", "La", "La", "La", "Se", "Se", "Se", "Se", "Se", "Se", "Se", "Cd", "Cd", "Cd", "Cd", "Cd", "Cd", "Cd", "Se", "Se", "Se", "Se", "Se", "Se", "Se", "Cd", "Cd", "Cd", "Cd", "Cd", "Cd", "Cd", "Se", "Se", "Se", "Se", "Se", "Se", "Se", "Cd", "Cd", "Cd", "Cd", "Cd", "Cd", "Cd", "Se", "Se", "Se", "Se", "Se", "Se", "Se", "Cd", "Cd", "Cd", "Cd", "Cd", "Cd", "Cd", "Se", "Se", "Se", "Se", "Se", "Se", "Se", "Cd", "Cd", "Cd", "Cd", "Cd", "Cd", "Cd", "Se", "Se", "Se", "Se", "Se", "Se", "Se", "Cd", "Cd", "Cd", "Cd", "Cd", "Cd", "Cd", "Se", "Se", "Se", "Se", "Se", "Se", "Se", "Cd", "Cd", "Cd", "Cd", "La", "Cd", "La", "Se", "Cd", "Cd", "Se", "Se", "Se", "Se", "Se", "Se", "La", "La", "La", "La", "Ir", "Ir", "Ir", "La", "La", "La", "Ir", "Ir", "Ir", "Ir", "Ir", "Ir", "Ir", "Ir", "Ir", "Ir", "Ir", "Ir", "La", "La", "La", "La", "Ir", "Ir", "Ir", "Ir", "La", "La", "La", "La", "Ir", "Ir", "Ir", "Ir", "Ir", "Ir", "Ir", "Ir", "Ir", "Ir", "Ir", "Ir", "La", "La", "La", "La", "Ir", "Ir", "Ir", "Ir", "La", "La", "La", "La"], "cartesian_positions_angstrom": [[-3.666, 2.858, -16.1], [-7.166, 6.694, -16.072], [-0.057, 9.199, -16.09], [-9.368, 4.742, -16.059], [-4.324, 5.693, -16.055], [2.756, 8.37, -16.064], [-1.574, 4.763, -16.152], [0.6, 6.488, -16.138], [1.01, 3.771, -16.127], [-4.923, 8.459, -15.962], [-2.684, 10.292, -15.926], [5.461, 7.559, -15.962], [-0.968, 1.913, -14.483], [-2.226, 7.376, -14.467], [3.201, 5.742, -14.47], [1.098, 7.96, -14.032], [2.03, 2.588, -14.02], [-3.09, 4.481, -14.042], [-4.849, 2.014, -13.498], [-8.877, 3.179, -13.509], [-5.828, 6.086, -13.474], [6.551, 6.302, -13.251], [0.02, 5.014, -13.241], [-0.272, 7.818, -12.005], [-2.29, 3.386, -12.004], [2.583, 3.867, -11.999], [4.153, 7.144, -11.876], [-0.197, 0.42, -11.872], [-3.9, 7.57, -11.868], [-6.527, 3.755, -11.823], [4.364, 7.478, -9.255], [-2.206, 3.791, -9.352], [0.039, 7.549, -9.351], [-2.224, 11.308, -9.256], [-4.309, 7.571, -9.249], [2.172, 3.721, -9.35], [-6.517, 3.764, -9.181], [-8.717, 5.011, -8.409], [4.341, 4.97, -8.402], [-4.337, 5.049, -8.411], [-2.124, 8.809, -8.404], [-2.214, 1.288, -8.404], [0.003, 5.02, -8.482], [2.196, 8.762, -8.41], [-8.692, 5.018, -5.757], [4.346, 5.018, -5.757], [-4.346, 5.018, -5.757], [-2.173, 8.782, -5.757], [-2.173, 1.255, -5.757], [0.0, 5.018, -5.757], [2.173, 8.782, -5.757], [-6.519, 3.764, -4.877], [-4.346, 7.528, -4.877], [-2.173, 3.764, -4.877], [0.0, 7.528, -4.877], [0.0, 0.0, -4.877], [2.173, 3.764, -4.877], [4.346, 7.528, -4.877], [-6.519, 3.764, -2.212], [-4.346, 7.528, -2.212], [-2.173, 3.764, -2.212], [0.0, 7.528, -2.212], [0.0, 0.0, -2.212], [2.173, 3.764, -2.212], [4.346, 7.528, -2.212], [-8.692, 5.018, -1.332], [4.346, 5.018, -1.332], [-4.346, 5.018, -1.332], [-2.173, 8.782, -1.332], [-2.173, 1.255, -1.332], [0.0, 5.018, -1.332], [2.173, 8.782, -1.332], [-8.692, 5.018, 1.332], [4.346, 5.018, 1.332], [-4.346, 5.018, 1.332], [-2.173, 8.782, 1.332], [-2.173, 1.255, 1.332], [0.0, 5.018, 1.332], [2.173, 8.782, 1.332], [-6.519, 3.764, 2.212], [-4.346, 7.528, 2.212], [-2.173, 3.764, 2.212], [0.0, 7.528, 2.212], [0.0, 0.0, 2.212], [2.173, 3.764, 2.212], [4.346, 7.528, 2.212], [-6.519, 3.764, 4.877], [-4.346, 7.528, 4.877], [-2.173, 3.764, 4.877], [0.0, 7.528, 4.877], [0.0, 0.0, 4.877], [2.173, 3.764, 4.877], [4.346, 7.528, 4.877], [-8.692, 5.018, 5.757], [4.346, 5.018, 5.757], [-4.346, 5.018, 5.757], [-2.173, 8.782, 5.757], [-2.173, 1.255, 5.757], [0.0, 5.018, 5.757], [2.173, 8.782, 5.757], [-8.607, 5.14, 8.376], [4.526, 5.024, 8.392], [-4.246, 4.958, 8.448], [-2.174, 8.629, 8.428], [-2.192, 1.322, 8.37], [-0.071, 4.972, 8.434], [2.226, 8.847, 8.421], [-2.126, 11.257, 8.758], [-6.518, 3.859, 9.259], [-4.337, 7.471, 9.523], [4.369, 7.476, 9.462], [-2.141, 3.662, 9.612], [0.101, 7.534, 9.536], [2.206, 3.92, 9.524], [-6.577, 6.087, 11.258], [-2.048, 11.149, 11.433], [0.37, 2.656, 11.529], [0.246, 9.647, 11.673], [2.136, 6.461, 11.744], [-3.89, 9.166, 12.013], [-2.923, 1.273, 12.103], [2.931, 9.41, 12.12], [-8.577, 4.715, 13.16], [-5.76, 4.324, 13.419], [4.48, 6.361, 13.5], [-3.925, 6.999, 13.584], [1.327, 4.197, 13.618], [-2.954, 3.68, 13.863], [0.408, 7.776, 13.844], [-1.002, 0.742, 14.288], [4.133, 3.504, 15.118], [-0.954, 5.633, 15.339], [-1.291, 9.852, 15.254], [2.844, 8.912, 15.355], [-7.474, 4.265, 15.623], [-2.354, 2.21, 15.779], [-3.35, 7.779, 15.763], [0.795, 2.412, 16.136], [5.839, 6.679, 16.193], [-4.332, 4.732, 16.362], [3.266, 4.707, 17.796], [-7.073, 5.701, 17.831], [-4.918, 7.584, 17.868], [-3.84, 1.856, 17.841], [-1.626, 3.763, 17.835], [-9.202, 3.795, 17.737], [-6.5, 2.959, 17.784], [-2.693, 9.41, 17.841], [-1.108, 0.98, 17.906], [0.68, 5.475, 17.806], [2.877, 7.361, 17.819], [-2.231, 6.587, 17.844], [0.07, 8.409, 18.868], [5.435, 6.544, 19.498], [-4.357, 4.759, 19.578], [1.131, 2.825, 19.455], [-6.55, 7.246, 19.935], [-1.04, 5.342, 19.889], [-2.098, 10.982, 19.913], [3.243, 9.087, 19.862], [-3.175, 7.883, 20.414], [2.143, 5.967, 20.413], [-7.623, 4.028, 20.373], [-2.164, 2.199, 20.451], [4.854, 4.98, 22.147], [-0.516, 6.993, 21.855], [0.492, 1.303, 22.028], [-4.847, 3.119, 22.008], [-5.497, 6.03, 22.152], [-0.03, 4.016, 22.023], [-1.031, 9.658, 21.878], [4.363, 7.881, 21.996], [2.782, 3.153, 22.174], [-2.662, 4.978, 22.015], [7.064, 6.984, 22.029], [1.565, 8.759, 21.864], [-3.344, 7.865, 23.618], [2.207, 5.927, 23.627], [-7.562, 4.134, 23.603], [-2.171, 2.212, 23.775], [1.142, 2.787, 24.174], [-4.3, 4.771, 24.138], [5.384, 6.626, 24.148], [0.028, 8.494, 24.027], [-6.53, 7.232, 25.14], [-1.06, 5.389, 24.516], [-2.152, 10.965, 24.527], [3.249, 9.12, 24.523]]}}, {"contact_face": "(100)", "contact_strains_percent": [-2.3, -5.9], "area_angstrom2": 81.8, "formula": "Cd35Ir35La22Se42", "electron_barrier_eV": 0.08, "hole_barrier_eV": 1.33, "interface_energy_J_per_m2": -0.13, "rough_electron_barrier_at_the_opposite_face_eV": -0.47, "k_mesh": [4, 4, 1], "largest_force_eV_per_angstrom": 0.084, "relaxation_settled": true, "thickest_mixed_layer_angstrom": 1.6, "contact_atoms": 57, "contact_atoms_over_3.6_angstrom_from_the_semiconductors": 30, "structure_from_the_learned_potential": {"lattice_angstrom": [[6.519, 3.764, 0.0], [-8.692, 7.528, 0.0], [-0.12, -3.788, 41.509]], "species": ["Ir", "Ir", "Ir", "Ir", "Ir", "Ir", "La", "La", "La", "Se", "Ir", "Ir", "Ir", "Ir", "Ir", "La", "La", "La", "Se", "Se", "Se", "Se", "Se", "Cd", "Cd", "Cd", "Cd", "Cd", "Se", "Se", "Se", "Se", "Se", "Cd", "Cd", "Cd", "Cd", "Cd", "Se", "Se", "Se", "Se", "Se", "Cd", "Cd", "Cd", "Cd", "Cd", "Se", "Se", "Se", "Se", "Se", "Cd", "Cd", "Cd", "Cd", "Cd", "Se", "Se", "Se", "Se", "Se", "Cd", "Cd", "Cd", "Cd", "Cd", "Se", "Se", "Se", "Se", "Se", "Cd", "Cd", "Cd", "Cd", "Cd", "Se", "Se", "Se", "Se", "Se", "Cd", "Cd", "Cd", "Cd", "Se", "Se", "Cd", "La", "Se", "La", "Se", "Se", "Se", "La", "La", "Ir", "Ir", "Ir", "Ir", "Ir", "Ir", "La", "La", "La", "Ir", "Ir", "Ir", "Ir", "Ir", "Ir", "La", "La", "La", "Ir", "Ir", "Ir", "Ir", "Ir", "Ir", "La", "La", "La", "Ir", "Ir", "Ir", "Ir", "Ir", "Ir", "La", "La", "La"], "cartesian_positions_angstrom": [[0.443, 7.928, -16.246], [-0.353, 5.414, -16.224], [-0.89, 2.882, -16.119], [-5.353, 6.635, -16.075], [4.694, 4.169, -16.053], [-4.673, 9.211, -16.015], [-3.13, 4.8, -15.266], [-1.716, 9.754, -15.083], [1.88, 3.384, -15.054], [1.373, 6.318, -14.39], [-3.649, 7.534, -14.286], [-0.072, 1.287, -14.238], [3.94, 5.872, -14.147], [-1.141, 7.04, -14.168], [-6.188, 8.108, -13.943], [4.4, 3.283, -12.796], [-0.683, 4.399, -12.826], [-5.604, 5.231, -12.668], [-7.928, 7.321, -12.188], [-4.425, 7.929, -11.977], [-3.226, 3.389, -11.9], [1.717, 3.385, -11.724], [-1.133, 7.12, -11.628], [-2.26, 3.686, -9.348], [-4.277, 7.581, -9.254], [-8.501, 7.591, -9.427], [2.179, 3.843, -9.18], [-0.057, 7.477, -9.154], [2.246, 1.295, -8.403], [-4.385, 5.042, -8.504], [-2.163, 8.89, -8.424], [4.457, 4.962, -8.504], [-0.092, 4.961, -8.424], [2.173, 1.255, -5.757], [-4.346, 5.018, -5.757], [-2.173, 8.782, -5.757], [4.346, 5.018, -5.757], [0.0, 5.018, -5.757], [-4.346, 7.528, -4.877], [-2.173, 3.764, -4.877], [0.0, 7.528, -4.877], [0.0, 0.0, -4.877], [2.173, 3.764, -4.877], [-4.346, 7.528, -2.212], [-2.173, 3.764, -2.212], [0.0, 7.528, -2.212], [0.0, 0.0, -2.212], [2.173, 3.764, -2.212], [2.173, 1.255, -1.332], [-4.346, 5.018, -1.332], [-2.173, 8.782, -1.332], [4.346, 5.018, -1.332], [0.0, 5.018, -1.332], [2.173, 1.255, 1.332], [-4.346, 5.018, 1.332], [-2.173, 8.782, 1.332], [4.346, 5.018, 1.332], [0.0, 5.018, 1.332], [-4.346, 7.528, 2.212], [-2.173, 3.764, 2.212], [0.0, 7.528, 2.212], [0.0, 0.0, 2.212], [2.173, 3.764, 2.212], [-4.346, 7.528, 4.877], [-2.173, 3.764, 4.877], [0.0, 7.528, 4.877], [0.0, 0.0, 4.877], [2.173, 3.764, 4.877], [2.173, 1.255, 5.757], [-4.346, 5.018, 5.757], [-2.173, 8.782, 5.757], [4.346, 5.018, 5.757], [0.0, 5.018, 5.757], [2.202, 1.156, 8.347], [-4.315, 5.09, 8.393], [-2.287, 8.903, 8.495], [4.478, 5.095, 8.415], [-0.051, 4.898, 8.37], [-0.031, 7.481, 8.996], [2.234, 3.76, 9.123], [-2.229, 3.768, 9.469], [-8.62, 7.588, 9.537], [-4.414, 7.483, 9.556], [-6.476, 7.568, 11.408], [0.69, 7.006, 11.417], [1.79, 4.201, 11.631], [-2.993, 3.432, 12.136], [-0.748, 9.1, 12.564], [2.928, 2.145, 12.922], [-0.573, 4.583, 13.018], [-3.197, 8.944, 14.372], [-1.795, 6.307, 14.747], [0.84, 7.77, 14.704], [5.771, 4.38, 15.13], [-5.4, 6.901, 15.347], [1.812, 5.052, 15.42], [2.108, 2.146, 15.895], [-2.173, 3.361, 15.946], [-3.45, 10.376, 17.125], [-4.207, 7.92, 17.293], [-4.655, 5.334, 17.294], [0.314, 4.133, 17.383], [1.291, 6.554, 17.396], [-0.389, 1.553, 17.445], [-1.762, 6.336, 17.838], [-7.095, 6.865, 17.996], [3.28, 4.692, 18.357], [-1.294, 3.276, 19.249], [-5.012, 9.452, 19.202], [-3.712, 3.912, 19.227], [-2.444, 8.796, 19.212], [1.214, 2.442, 19.283], [0.175, 8.112, 19.275], [-4.376, 6.645, 20.217], [0.652, 5.402, 20.295], [5.802, 4.05, 20.329], [-6.531, 8.478, 21.264], [-1.499, 7.259, 21.266], [3.606, 6.001, 21.299], [2.882, 3.489, 21.315], [-0.735, 9.753, 21.295], [-2.202, 4.781, 21.296], [-3.638, 9.099, 22.333], [1.424, 7.906, 22.303], [-0.013, 2.868, 22.296], [4.504, 4.452, 23.325], [-5.661, 6.908, 23.368], [-0.579, 5.709, 23.358], [-8.173, 7.521, 23.372], [-3.124, 6.336, 23.372], [1.976, 5.082, 23.348], [-1.089, 8.442, 24.367], [-2.572, 3.55, 24.261], [2.517, 2.18, 24.273]]}, "structure_relaxed_in_r2scan": {"lattice_angstrom": [[6.519, 3.764, 0.0], [-8.692, 7.528, 0.0], [-0.094, -3.804, 41.492]], "species": ["Ir", "Ir", "Ir", "Ir", "Ir", "Ir", "La", "La", "La", "Se", "Ir", "Ir", "Ir", "Ir", "Ir", "La", "La", "La", "Se", "Se", "Se", "Se", "Se", "Cd", "Cd", "Cd", "Cd", "Cd", "Se", "Se", "Se", "Se", "Se", "Cd", "Cd", "Cd", "Cd", "Cd", "Se", "Se", "Se", "Se", "Se", "Cd", "Cd", "Cd", "Cd", "Cd", "Se", "Se", "Se", "Se", "Se", "Cd", "Cd", "Cd", "Cd", "Cd", "Se", "Se", "Se", "Se", "Se", "Cd", "Cd", "Cd", "Cd", "Cd", "Se", "Se", "Se", "Se", "Se", "Cd", "Cd", "Cd", "Cd", "Cd", "Se", "Se", "Se", "Se", "Se", "Cd", "Cd", "Cd", "Cd", "Se", "Se", "Cd", "La", "Se", "La", "Se", "Se", "Se", "La", "La", "Ir", "Ir", "Ir", "Ir", "Ir", "Ir", "La", "La", "La", "Ir", "Ir", "Ir", "Ir", "Ir", "Ir", "La", "La", "La", "Ir", "Ir", "Ir", "Ir", "Ir", "Ir", "La", "La", "La", "Ir", "Ir", "Ir", "Ir", "Ir", "Ir", "La", "La", "La"], "cartesian_positions_angstrom": [[0.452, 7.925, -16.26], [-0.401, 5.439, -16.266], [-0.908, 2.886, -16.167], [-5.428, 6.684, -16.119], [4.669, 4.192, -16.081], [-4.698, 9.219, -16.031], [-3.162, 4.809, -15.268], [-1.73, 9.771, -15.101], [1.865, 3.434, -15.065], [1.441, 6.333, -14.316], [-3.644, 7.518, -14.336], [-0.029, 1.286, -14.283], [4.002, 5.878, -14.117], [-1.107, 7.032, -14.203], [-6.177, 8.139, -13.891], [4.41, 3.267, -12.85], [-0.635, 4.412, -12.838], [-5.612, 5.205, -12.678], [-7.937, 7.245, -12.166], [-4.413, 7.91, -11.994], [-3.171, 3.374, -11.874], [1.74, 3.344, -11.701], [-1.174, 7.104, -11.632], [-2.248, 3.708, -9.36], [-4.298, 7.594, -9.274], [-8.482, 7.574, -9.448], [2.203, 3.859, -9.183], [-0.05, 7.466, -9.208], [2.239, 1.308, -8.375], [-4.392, 5.04, -8.481], [-2.158, 8.876, -8.406], [4.482, 4.972, -8.477], [-0.077, 4.96, -8.401], [2.173, 1.255, -5.757], [-4.346, 5.018, -5.757], [-2.173, 8.782, -5.757], [4.346, 5.018, -5.757], [0.0, 5.018, -5.757], [-4.346, 7.528, -4.877], [-2.173, 3.764, -4.877], [0.0, 7.528, -4.877], [0.0, 0.0, -4.877], [2.173, 3.764, -4.877], [-4.346, 7.528, -2.212], [-2.173, 3.764, -2.212], [0.0, 7.528, -2.212], [0.0, 0.0, -2.212], [2.173, 3.764, -2.212], [2.173, 1.255, -1.332], [-4.346, 5.018, -1.332], [-2.173, 8.782, -1.332], [4.346, 5.018, -1.332], [0.0, 5.018, -1.332], [2.173, 1.255, 1.332], [-4.346, 5.018, 1.332], [-2.173, 8.782, 1.332], [4.346, 5.018, 1.332], [0.0, 5.018, 1.332], [-4.346, 7.528, 2.212], [-2.173, 3.764, 2.212], [0.0, 7.528, 2.212], [0.0, 0.0, 2.212], [2.173, 3.764, 2.212], [-4.346, 7.528, 4.877], [-2.173, 3.764, 4.877], [0.0, 7.528, 4.877], [0.0, 0.0, 4.877], [2.173, 3.764, 4.877], [2.173, 1.255, 5.757], [-4.346, 5.018, 5.757], [-2.173, 8.782, 5.757], [4.346, 5.018, 5.757], [0.0, 5.018, 5.757], [2.183, 1.179, 8.362], [-4.315, 5.062, 8.418], [-2.287, 8.899, 8.523], [4.456, 5.124, 8.448], [-0.075, 4.906, 8.394], [-0.048, 7.49, 8.992], [2.227, 3.766, 9.108], [-2.229, 3.788, 9.51], [-8.637, 7.595, 9.52], [-4.43, 7.488, 9.517], [-6.467, 7.531, 11.45], [0.688, 6.936, 11.438], [1.723, 4.164, 11.648], [-3.104, 3.503, 12.248], [-0.815, 9.062, 12.522], [2.964, 2.128, 12.894], [-0.612, 4.506, 12.997], [-3.18, 8.928, 14.422], [-1.763, 6.293, 14.764], [0.846, 7.794, 14.677], [5.843, 4.342, 15.162], [-5.393, 6.926, 15.343], [1.923, 5.101, 15.401], [2.082, 2.176, 15.861], [-2.132, 3.322, 15.84], [-3.454, 10.364, 17.149], [-4.145, 7.901, 17.296], [-4.75, 5.336, 17.294], [0.313, 4.126, 17.348], [1.312, 6.563, 17.377], [-0.382, 1.582, 17.451], [-1.747, 6.268, 17.843], [-7.076, 6.917, 17.993], [3.27, 4.689, 18.328], [-1.296, 3.282, 19.237], [-4.992, 9.422, 19.226], [-3.725, 3.899, 19.231], [-2.431, 8.811, 19.214], [1.221, 2.49, 19.301], [0.17, 8.112, 19.277], [-4.343, 6.618, 20.206], [0.677, 5.393, 20.304], [5.792, 4.073, 20.309], [-6.525, 8.467, 21.223], [-1.494, 7.245, 21.241], [3.59, 6.011, 21.287], [2.909, 3.473, 21.308], [-0.733, 9.763, 21.246], [-2.209, 4.761, 21.317], [-3.633, 9.094, 22.288], [1.392, 7.919, 22.291], [-0.021, 2.864, 22.271], [4.5, 4.444, 23.293], [-5.652, 6.947, 23.339], [-0.588, 5.696, 23.348], [-8.164, 7.524, 23.337], [-3.128, 6.317, 23.357], [1.977, 5.103, 23.31], [-1.106, 8.46, 24.325], [-2.59, 3.533, 24.264], [2.523, 2.2, 24.242]]}}], "notes_on_the_results": {"notes": ["in cells 1 and 2 the two interfaces together are rich in the semiconductor's anions, as the search could choose among a face's endings and add atoms; a real contact with fewer to draw on could have another barrier", "at electron barriers under 0.16 eV the Fermi level is inside r²SCAN's own conduction band, whose electrons may hold the barrier up", "in all of its cells the two crystals have mixed, so the interface isn't abrupt: the barrier there is that of the mixed layer found, and not of the contact's own crystal and face, and the interface energy includes the heat of that reaction, as far as this thin cell and short search let it go", "the search could add or remove atoms at the chemical potentials given, as if from a reservoir, and the interface energy includes what that gained; had the two crystals been their only source, with pure elements left over, the same cells would give 0.71 J/m², or less if those elements reacted in turn", "the calculated gap is 0.2 to 0.4 eV narrower than the measured one"]}, "run_times": ["structure search with the learned potential PET-MAD, 2 runs (134 to 188 atoms): 987 to 1,100 s each on 16 vCPUs (AMD EPYC).", "r²SCAN relaxation in our DFT code (188 atoms): 325 s on 60 vCPUs (Intel Xeon).", "r²SCAN single point in our DFT code (188 atoms): 3,514 s on 60 vCPUs (AMD EPYC).", "r²SCAN relaxation in our DFT code (134 atoms): 361 s on 16 vCPUs (AMD EPYC).", "r²SCAN single point in our DFT code (134 atoms): 245 s on 60 vCPUs (AMD EPYC)."]}